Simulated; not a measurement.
{"formula": "Zn(C2NF3)2(AsF6)2", "space_group": "P2_1/c", "property": "lattice thermal conductivity", "of": {"temperature_K": 600}, "method": {"name": "the phonons' Boltzmann equation with three-phonon, four-phonon and isotope scattering, and wave-like tunnelling between branches, on forces from r²SCAN+rVV10", "program": "The DFT code, phono3py 4.13 and FourPhonon 1.3, with our own scripts for the force constants", "known_error": "In our tests near 300 K, some in PBEsol, crystals that were too anharmonic for this method or had imaginary modes came out at 0.3 to 4 times the measured value."}, "notes": ["The crystal is taken as perfectly ordered, and any mixing of its elements on one kind of site, as in a solid solution, would usually lower the conductivity, and greatly if their masses differ widely.", "An element's sites are numbered in the order in which the structure lists them.", "Wavevectors q are in the reciprocal axes of the conventional cell.", "The remaining notes are on the crystal's structure and ground state.", "The gap of a halide in r²SCAN+rVV10 is typically 25 to 35% too narrow, by our tests."], "caution": "Some of these results are doubtful; see the notes after them.", "values": {"conductivity_W_per_m_K": null}, "structure": {"cell": {"a": 10.945, "b": 6.428, "c": 10.304, "beta": 103.04}, "sites": [["Zn", "2a", 0, 0, 0], ["C", "4e", 0.2604, 0.2073, 0.0823], ["C", "4e", 0.3954, 0.2395, 0.6378], ["As", "4e", 0.1912, 0.7544, 0.2989], ["N", "4e", 0.1594, 0.1581, 0.0385], ["F", "4e", 0.0546, 0.688, 0.3583], ["F", "4e", 0.0869, 0.7227, 0.6384], ["F", "4e", 0.1628, 0.4887, 0.8278], ["F", "4e", 0.2065, 0.4951, 0.263], ["F", "4e", 0.2823, 0.7233, 0.4562], ["F", "4e", 0.3165, 0.6786, 0.7326], ["F", "4e", 0.4189, 0.0513, 0.5976], ["F", "4e", 0.4193, 0.2461, 0.7695], ["F", "4e", 0.4655, 0.1217, 0.093]], "relaxed_in": "r²SCAN+rVV10", "starting_structure": "a calculated one from the Materials Cloud three-dimensional crystals database, as copied in the data set Massive Atomic Diversity"}, "ground_state": {"method": "r²SCAN+rVV10", "program": "dft", "energy_above_hull_meV_per_atom": 150, "magnetic_order": "none"}, "notes_on_the_results": {"notes": ["The conductivity isn't settled, since at 600 K the calculated widths of its phonons are on average 58.6% of their frequencies, counting none as over 100%, and we trust this perturbation theory only up to 8%. Without four-phonon scattering, whose calculated rates are unsure once they are so high, the mean width would be 20.2%. The fitted force constants give no imaginary phonon.", "Much of the heat would pass by tunnelling between modes, which this method overestimates in a crystal of weakly bound layers, chains or molecules. The solution itself came to 2.55 W/(m K), as a mean over directions. That and the figures below may be far off, and count as no values. In our tests, crystals that were too anharmonic mostly came out at 0.4 to 0.9 times their measured conductivities, but CuI at 4 times. The force constants were fitted to the forces in 70 randomly displaced supercells, with Born charges found by perturbation theory with r²SCAN.", "By direction, the solution came to 2.47 W/(m K) along a, 2.49 along b and 2.64 along c, and its principal values are 2.43, 2.49 and 2.74. The lowest lies 21° from a. The lowest isn't settled, since much of it is tunnelling between modes, which this method overestimates across weakly bound layers or chains.", "The heat capacity is 2.78 MJ/(m³ K). In displacements as large as classical thermal motion's, the cubic forces are 19% of the harmonic ones. The strongest bonds set that figure, which says little of a loosely held atom. Over all the modes, most of which carry little heat, the phonons' widths are on average 58.6% of their frequencies, and would be 20.2% without four-phonon scattering. Four-phonon collisions make 64% of the scattering of those that carry the heat.", "Half of the heat is carried by phonons below 381 cm⁻¹, and nine tenths below 714, in a spectrum that reaches 2409 and whose widest gap runs from 1231 to 2408. Half is carried by free paths of over 0.08 nm, in modes that hold 4.9% of the heat capacity. Half is carried by phonons that are faster than 0.64 km/s, and half by those that live longer than 0.14 ps. These medians follow whichever modes still carry the heat, so more scattering can raise them.", "By frequency, in steps of 100 cm⁻¹ from zero, the shares of the heat are 11, 14, 3, 33, 3, 17, 8 and 8%, with 4% above 800. By branch, counted from the lowest at each wavevector, the first 6 carry 3, 2, 1, 1, 0 and 0%, and the other 156 together 94%.", "These are the 8 modes with the largest shares of the heat on this mesh of 63 wavevectors, each with its number of equivalent wavevectors, its frequency, speed and lifetime, and their joint share: branch 87 at q = (1/3, 1/7, 1/3), ×4, 372 cm⁻¹, 0.71 km/s, 0.48 ps, 1.2%; branch 135 at q = (1/3, 0, −1/3), ×2, 710 cm⁻¹, 1.4 km/s, 0.32 ps, 1.2%; branch 90 at q = (0, 0, 1/3), ×2, 382 cm⁻¹, 1.1 km/s, 0.38 ps, 1.1%; branch 141 at q = (1/3, 2/7, 1/3), ×4, 732 cm⁻¹, 0.90 km/s, 0.34 ps, 1.1%; branch 1 at q = (0, 1/7, 0), ×2, 13 cm⁻¹, 1.7 km/s, 0.14 ps, 1.1%; branch 132 at q = (0, 3/7, 1/3), ×4, 690 cm⁻¹, 0.59 km/s, 0.67 ps, 1.0%; branch 87 at q = (1/3, 2/7, 1/3), ×4, 372 cm⁻¹, 0.74 km/s, 0.35 ps, 0.9%; branch 94 at q = (0, 1/7, 1/3), ×4, 388 cm⁻¹, 0.77 km/s, 0.31 ps, 0.9%. The modes nearest Γ also stand for the longer waves that the mesh misses, so their shares, and those of the lowest frequencies, depend on the mesh. The four-phonon rates are sampled at random, so the lifetime and share of a mode that is scattered mostly that way can be far off.", "It would be 3% higher without four-phonon scattering, the same with one isotope of each element, and the same by relaxation times. Tunnelling between modes gives 100% of it, or 2.5 W/(m K), which is left out of the shares of the heat above. In grains of 100 nm, whose walls scatter every phonon, it is 2.55 W/(m K), or 100% as much. That includes 2.5 W/(m K) of tunnelling, which was calculated again with the walls' scattering added to the modes' widths. Of the heat in those grains, tunnelling aside, half is carried below 381 cm⁻¹ and nine tenths below 714, and the lowest three branches carry 5%. Tunnelling isn't calculated again for the mean values without four-phonon scattering and with one isotope of each element, but is held at 2.5 W/(m K).", "By the fitted force constants, the lowest optical mode at Γ is 27 cm⁻¹, with 94% of its kinetic energy on F (53% on F7 and 21% on F8); and the lowest mode of the waves that double the cell, at q = (1/2, 0, 0), is 12 cm⁻¹, moving the atoms mostly along c, with 46% of its kinetic energy on F, 29% on As and 17% on Zn. Under 40 cm⁻¹ the fit can be off by tens of cm⁻¹, and can hide a weak instability. A mode can be low because its atoms are heavy, so these shares needn't show which atom is held most loosely.", "At 600 K its phonons are strongly damped. Heat then also shifts their frequencies, which is left out, and can change the value by a third or more. The widths and the four-phonon share may be too high, and the conductivity too low, since the crystal has stiff bonds, with phonons up to 2409 cm⁻¹, and where such bonds swing, as in a molecular ion, this method can overstate four-phonon scattering.", "In its harmonic spectrum, by frozen waves, a mode at Γ or on the zone's boundary is too soft, beside the calculation's noise, to be sure of its frequency or that it's real."]}, "run_times": {"this_property": ["Drawing of randomly displaced supercells: 6 s on 4 vCPUs (AMD EPYC).", "r²SCAN+rVV10 single point, 74 runs: from 10 s (162 atoms, 2 k-points) to 1.8 min (270 atoms, 4 k-points) on 16 vCPUs, summing to 46 min.", "r²SCAN DFPT permittivity and Born charges with their ground state (54 atoms, 18 k-points, further k-points of its own for the field's response): 46 s on 16 vCPUs (Intel Xeon).", "phono3py and FourPhonon, phonon Boltzmann transport with three-phonon scattering and randomly sampled four-phonon processes, after a fit of force constants to given forces (54 atoms, 63 three-phonon q-points): 29 min on 16 vCPUs (AMD EPYC).", "Together these used 20 vCPU-hours."]}}